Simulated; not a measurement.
{"formula": "Sc4C2SbTe", "space_group": "P-6m2", "property": "plasma frequency and Fermi velocity", "method": {"name": "r²SCAN", "program": "The DFT code and BoltzTraP2 26.3.1", "known_error": "In our tests on 28 metals, its plasma frequencies missed the measured ones by 13% in the median and were mostly too high, most of all in the magnets Fe and FeSn, at 1.7 and 2.6 times the measured."}, "notes": ["BoltzTraP2 interpolated the bands from 2016 irreducible k-points. The sums over the Fermi surface are at 300 K, without spin–orbit coupling. The plasma frequency is Drude's, unscreened. All electrons are taken to have one mean free path λ, which isn't calculated. Correlations that make electrons heavier are left out."], "values": {"plasma_frequency_eV": 3.67, "rms_fermi_velocity_1e5_m_per_s": 5.55, "resistivity_times_mean_free_path_1e-16_ohm_m2": 24.3, "lowest_plasma_frequency_eV": 0.4, "highest_plasma_frequency_eV": 4.48, "resistivity_times_mean_free_path_along_best_axis_1e-16_ohm_m2": 16.4, "resistivity_times_mean_free_path_along_worst_axis_1e-16_ohm_m2": 636}, "structure": {"cell": {"a": 3.494, "c": 13.709}, "sites": [["Sc", "2g", 0, 0, 0.3412], ["Sc", "2h", "1/3", "2/3", 0.168], ["C", "2i", "2/3", "1/3", 0.2555], ["Sb", "1a", 0, 0, 0], ["Te", "1d", "1/3", "2/3", 0.5]], "relaxed_in": "r²SCAN", "starting_structure": "a calculated one from the Open Quantum Materials Database"}, "ground_state": {"method": "r²SCAN", "program": "dft", "energy_above_hull_meV_per_atom": 15, "magnetic_order": "none"}, "notes_on_the_results": {"notes": ["The plasma frequency is 4.48 eV in the ab plane and 0.40 along c, with a root mean square of 3.67. On their own k-mesh, these sums have 0.30 states per eV and atom at the Fermi level.", "The resistivity times λ is 16.4 × 10⁻¹⁶ Ω m² in the ab plane and 636 along c, with a harmonic mean of 24.3."]}, "run_times": {"this_property": ["r²SCAN single point with band energies, 2 runs (8 atoms, 363 k-points): 15 s (bands at 63 k-points) and 21 s (bands at 120 k-points) on 4 vCPUs (AMD EPYC).", "r²SCAN single point with band energies, 7 runs (8 atoms, 363 k-points): from 10 s (bands at 280 k-points) to 48 s (bands at 2,016 k-points) on 16 vCPUs (AMD EPYC), summing to 2.0 min.", "BoltzTraP2, band interpolation and Boltzmann transport, 5 runs (8 atoms, 6 bands): from 5 s (63 irreducible k-points) to 41 s (2,016 irreducible k-points) on 4 vCPUs (AMD EPYC), summing to 69 s.", "Together these used 40 vCPU-minutes."]}}